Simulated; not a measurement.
{"formula": "Cu2InAlSe4", "space_group": "I-4", "property": "piezoelectric response", "method": {"name": "r²SCAN, from the Berry phases and stresses of strained cells, the Born charges and the vibrations at Γ, at 0 K", "program": "dft", "known_error": "In our tests of r²SCAN on three crystals like wurtzite, d₃₃ was 2 to 20% from the measured one, and a soft crystal's coefficients, or those whose electrons' and atoms' parts largely cancel, can be much further off."}, "notes": ["The coefficients are the independent ones of one domain, in Voigt's notation, with x along a and y in the plane of a and b. e is for a held strain, and d for a free crystal.", "The remaining notes are on the crystal's structure and ground state.", "r²SCAN puts Cu's and Ag's filled d levels too high, so such a compound's gap is typically 0.6 to 1.1 eV too narrow, and can close."], "caution": "Some of these results are doubtful; see the notes after them.", "values": {"largest_longitudinal_e_C_per_m2": 0.13, "largest_longitudinal_d_pC_per_N": 1.8, "largest_shear_d_pC_per_N": 3.6, "size_of_hydrostatic_d_pC_per_N": 0.0, "largest_longitudinal_g_mV_m_per_N": 18.1, "largest_thickness_coupling_k2_percent": 0.2, "largest_shear_thickness_coupling_k2_percent": 0.4, "largest_clamped_film_e31f_C_per_m2": 0.13, "largest_harvesting_figure_GPa": 0.2, "e_C_per_m2": {"e14": -0.1, "e15": 0.02, "e31": 0.0, "e36": -0.13}, "d_pC_per_N": {"d14": -2.8, "d15": 0.5, "d31": -0.2, "d36": -3.6}, "elastic_constants_GPa": {"C11": 88.2, "C12": 54.2, "C13": 56.0, "C33": 88.7, "C44": 37.0, "C66": 36.4, "C16": -0.5}}, "structure": {"cell": {"a": 5.697, "c": 11.362}, "sites": [["Cu", "2a", 0, 0, 0], ["Cu", "2c", 0, 0.5, 0.25], ["In", "2b", 0, 0, 0.5], ["Al", "2d", 0, 0.5, 0.75], ["Se", "8g", 0.2337, 0.2369, 0.8681]], "relaxed_in": "r²SCAN", "starting_structure": "a calculated one from the Materials Project"}, "ground_state": {"method": "r²SCAN", "program": "dft", "energy_above_hull_meV_per_atom": 4, "magnetic_order": "none"}, "notes_on_the_results": {"notes": ["The longitudinal e is largest in size along (x, y, z) = (0.55, 0.61, 0.58), at −0.13 C/m². Of that, +0.70 comes from the electrons with the atoms held, and −0.83 from the atoms' shifts.", "A plate's most nearly longitudinal thickness vibration has a coupling k² of up to 0.2%, with the plate's normal along (x, y, z) = (0.54, 0.61, 0.57). Along it, the static permittivity with the cell held is 11.0, and the stiffness against stretching is 115 GPa. A shear thickness vibration's k² is up to 0.4%, with the normal along (x, y, z) = (−0.03, 0.71, 0.70).", "In a film that its substrate holds in the plane, the transverse coefficient e₃₁,f, which is the charge on its faces for a stretch in the plane, is up to 0.13 C/m² in size, with the film's normal along c. The harvesting figure e₃₁,f²/ε is up to 0.2 GPa, with the normal along c, where the film's relative permittivity is 11.3.", "In size, the largest longitudinal d is 1.8 pC/N, along (x, y, z) = (0.56, 0.60, 0.58). The largest voltage coefficient g of a plate with electrodes on its faces, which is d over the free crystal's permittivity, both along its normal, is 18.1 mV m/N, along (x, y, z) = (0.56, 0.60, 0.57). The largest shear coefficient of any cut is 3.6 pC/N in size, with the field along c, and the shear in the plane normal to the field. The crystal isn't polar, so an equal pressure on all sides gives no polarisation.", "The electrons' and the atoms' parts largely cancel, so e and the figures that follow from it are rough."]}, "run_times": {"this_property": ["r²SCAN DFPT Γ-point phonons, permittivity and Born charges with their ground state (8 atoms, 200 k-points, 1,792-point k-mesh for the field's response in a reduced basis): 21 min on 16 vCPUs (AMD EPYC).", "r²SCAN single point with Berry-phase polarisation (8 atoms, 8×8×8 k-mesh): 2.3 min on 4 vCPUs (Intel Xeon).", "r²SCAN single point with Berry-phase polarisation, 4 runs (8 atoms, 8×8×8 k-mesh): 37 s to 1.8 min each on 16 vCPUs, summing to 3.9 min.", "Together these used 6.8 vCPU-hours."]}}